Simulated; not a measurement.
{"formula": "CsAlP2Se2S5", "space_group": "C2", "property": "effective masses", "method": {"name": "r²SCAN+rVV10 without spin–orbit coupling or phonons, as the bare bands' conductivity masses, averaged over each edge's carriers at 300 K", "program": "The DFT code and BoltzTraP2 26.3.1", "known_error": "In our tests against HSE06 with spin–orbit coupling, r²SCAN's mean masses were 8% off for the electrons of 12 semiconductors and 13% off for the holes of nine, which were mostly too light."}, "notes": ["A carrier's mass is the harmonic mean over directions.", "The distance to the next band is the least at one k-point, among the states within 0.1 eV of the edge.", "Coordinates of k are in the reciprocal axes of the conventional cell.", "The remaining notes are on the crystal's structure and ground state.", "The gap in r²SCAN+rVV10 is typically 20 to 30% too narrow, by our tests."], "values": {"electron_mass_mₑ": 1.2, "electron_masses_by_direction_mₑ": {"at 16° from the normal to the bc plane": 0.63, "along b": 1.7, "at 16° from c": 3.0}, "electron_density_of_states_mass_mₑ": 2.0, "effective_density_of_conduction_states_at_300_K_per_cm3": 7.2e+19, "conduction_bottom_at": "Γ", "distance_to_the_next_conduction_band_eV": 0.37, "hole_mass_mₑ": 2.4, "hole_masses_by_direction_mₑ": {"at 20° from [10−1]": 1.7, "along b": 2.7, "at 6° from [101]": 3.2}, "hole_density_of_states_mass_mₑ": 3.2, "effective_density_of_valence_states_at_300_K_per_cm3": 1.4e+20, "valence_top_at": "near k = (0, 0.25, 0)", "distance_to_the_next_valence_band_eV": 0.08}, "structure": {"cell": {"a": 8.661, "b": 9.902, "c": 6.72, "beta": 95.25}, "sites": [["Cs", "2a", 0, 0, 0], ["Al", "2b", 0, 0.5942, 0.5], ["P", "4c", 0.199, 0.2373, 0.5729], ["Se", "4c", 0.1327, 0.415, 0.7343], ["S", "2b", 0, 0.1106, 0.5], ["S", "4c", 0.1685, 0.6146, 0.2385], ["S", "4c", 0.1791, 0.76, 0.6672]], "relaxed_in": "r²SCAN+rVV10", "starting_structure": "a calculated one from the Open Quantum Materials Database"}, "ground_state": {"method": "r²SCAN+rVV10", "program": "dft", "energy_above_hull_meV_per_atom": 7, "magnetic_order": "none"}, "run_times": {"this_property": ["r²SCAN+rVV10 single point with band energies, 6 runs (11 atoms, 36 k-points): from 6 s (bands at 72 k-points) to 44 s (bands at 285 k-points) on 16 vCPUs, summing to 2.2 min.", "r²SCAN+rVV10 single point with band energies (11 atoms, 36 k-points, bands at 1 k-point): 11 s on 4 vCPUs (Intel Xeon).", "BoltzTraP2, band interpolation and Boltzmann transport (11 atoms, 5 bands, 631 irreducible k-points): 25 s on 4 vCPUs (AMD EPYC).", "Together these used 38 vCPU-minutes."]}}